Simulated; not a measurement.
{"material": "amorphous Hf₃₇La₃₁Al₂₅Zr₇ oxide", "nominal_atomic_percent": {"Al": 9.19, "Hf": 13.6, "La": 11.4, "O": 63.24, "Zr": 2.57}, "how_its_cells_were_made": "The learned potential PET-MAD-S 1.6 cooled 6 melts of about 99 atoms (starting temperature 4400 to 4500 K) at 96 to 99 K/ps, with its pressure corrected to DFT's, to 45% of their starting temperature, and then to 300 K in a few ps. VASP, in r²SCAN+rVV10 without spin, then relaxed each glass's atoms and volume at 0 K. Springs kept the hot anions from pairing. So fast a quench leaves more disorder than a real glass has, and the composition may really crystallise or unmix.", "cell": "Number 6 of 6. One cell's values scatter about the glass's.", "atoms_in_the_cell": {"Al": 9, "Hf": 14, "La": 11, "O": 62, "Zr": 2}, "structure": {"method": "A learned potential's quench, last relaxed in r²SCAN+rVV10 by our DFT code.", "cubic_cell_side_angstrom": 10.999, "positions_angstrom": {"Al": [[0.71, 5.31, 4.54], [2.22, 4.31, 1.38], [7.22, 9.83, 10.17], [4.41, 6.06, 2.33], [1.68, 7.39, 2.43], [3.0, 0.07, 10.04], [10.07, 10.02, 9.45], [7.83, 9.04, 4.79], [5.3, 9.28, 8.32]], "Hf": [[4.45, 8.97, 2.98], [1.79, 3.16, 6.19], [5.51, 0.36, 4.4], [9.95, 3.71, 2.09], [2.74, 4.97, 8.79], [10.27, 4.67, 7.46], [7.91, 0.39, 7.31], [6.01, 3.17, 2.92], [1.17, 9.97, 1.12], [10.56, 0.25, 4.6], [5.77, 0.55, 0.94], [6.33, 6.9, 0.12], [8.99, 3.02, 4.97], [2.19, 8.12, 9.04]], "La": [[3.79, 6.85, 6.1], [5.31, 3.02, 6.82], [2.48, 10.77, 6.66], [2.46, 1.6, 2.99], [9.5, 7.13, 2.72], [8.98, 0.33, 1.71], [7.24, 6.99, 7.74], [7.86, 3.11, 9.97], [10.78, 8.02, 6.51], [0.52, 2.17, 10.08], [9.94, 6.74, 10.27]], "O": [[2.45, 3.98, 10.64], [0.92, 3.26, 1.79], [8.92, 1.07, 5.6], [1.27, 1.37, 5.03], [0.2, 8.81, 8.85], [4.41, 10.96, 2.31], [6.3, 9.67, 0.69], [9.56, 6.57, 7.92], [0.32, 10.1, 5.94], [4.42, 1.18, 10.53], [5.5, 5.11, 3.41], [10.58, 10.64, 0.03], [2.44, 9.38, 10.63], [4.65, 2.18, 4.08], [2.11, 8.29, 7.02], [9.79, 1.99, 3.39], [2.49, 8.95, 2.4], [3.67, 6.76, 8.68], [10.61, 3.09, 6.2], [6.59, 10.45, 8.61], [3.29, 1.96, 6.67], [6.78, 1.12, 2.77], [1.17, 3.72, 8.14], [6.89, 3.22, 4.92], [9.47, 2.42, 0.62], [4.61, 3.93, 9.05], [8.71, 8.96, 9.86], [10.18, 5.43, 1.19], [0.34, 8.0, 1.34], [3.22, 4.64, 6.83], [6.17, 2.72, 0.87], [7.38, 2.29, 7.92], [9.84, 4.08, 9.32], [0.78, 6.93, 3.86], [0.42, 10.94, 2.75], [6.12, 0.67, 6.19], [6.33, 9.47, 3.95], [5.42, 8.31, 6.9], [1.81, 0.74, 8.91], [6.08, 8.21, 9.57], [5.91, 5.56, 6.28], [3.74, 9.95, 8.67], [9.53, 0.41, 8.53], [9.2, 9.67, 3.79], [8.25, 9.37, 6.47], [5.1, 5.28, 0.68], [3.87, 7.18, 3.8], [1.93, 4.07, 4.4], [7.97, 7.23, 4.67], [5.1, 7.57, 1.67], [8.02, 7.23, 1.04], [7.57, 0.58, 10.83], [7.96, 4.1, 2.93], [3.69, 3.4, 1.88], [1.24, 6.34, 9.39], [2.59, 5.96, 1.85], [8.58, 4.76, 6.16], [0.6, 5.7, 6.26], [3.85, 10.25, 4.71], [10.18, 4.7, 3.93], [7.35, 5.72, 9.78], [2.08, 0.74, 0.61]], "Zr": [[4.47, 3.36, 10.92], [7.1, 5.38, 4.75]]}}, "density": {"method": "The volume that VASP's r²SCAN+rVV10 gave after the learned potential's quench.", "known_error": "It was 4% from the measured density (root mean square) in 45 oxide glasses and dense films.", "g_per_cm3": 6.79}, "thermal_conductivity": {"method": "Calculated by the harmonic theory of Allen and Feldman, in r²SCAN+rVV10 without spin, by our plane-wave PAW DFT code. That relaxed the cell's atoms again at its volume, to 0.003 eV/Å, and found its force constants by perturbation theory, at 500 eV and Γ. They were interpolated to 4×4×4 wavevectors, with the long-ranged forces of the Born charges. A mode's diffusivity sums its couplings to the others by the heat flux, and we gave that sum's delta function a Gaussian's standard deviation of 1.1 meV, which is four spacings of the lower half of the modes. The modes have Bose–Einstein statistics, and the structure is frozen at every temperature. Anharmonicity, the long free paths of sound waves, any electrons' heat and a film's interfaces are left out.", "known_error": "It usually reads low, and it failed its check on films. For about 55 bulk oxide glasses at room temperature, it gave a median 0.8 of the measured value, and 0.65 to 1.1 for eight in ten. About a quarter of those were measured as diffusivities, which we multiplied by our own heat capacities. For 19 oxide and nitride films the median was 0.8 too, but that range was 0.5 to 1.6, and it predicted the changes between one laboratory's films no better than assuming none. In–Zn and In–Ga–Zn oxides read 0.45 to 0.75, and no oxide of Hf or Zr could be checked. Other temperatures are nearly unchecked, and the cold values can be much lower still, as Si₃N₄'s was at 100 K.", "at_300_k_w_per_m_k": 0.764, "along_x_y_and_z_at_300_k_w_per_m_k": [0.774, 0.782, 0.736], "by_temperature_w_per_m_k": {"100 K": 0.39, "150 K": 0.53, "200 K": 0.635, "250 K": 0.71, "300 K": 0.764, "400 K": 0.831, "500 K": 0.868, "600 K": 0.891}}, "dielectric_response": {"method": "Perturbation theory in r²SCAN+rVV10 by our DFT code, on a shifted 2×2×2 mesh, with the ions' part from the harmonic modes at Γ. One soft mode can dominate that part in a cell.", "known_error": "These weren't themselves checked against measurements. In 356 oxide cells both constants were a median 2% above those of a method in VASP, whose static constant erred by about 25% against measured oxides. That one was 1.6 to 1.8 times too high for five of nine films with much La or Zr, and only 0.4 to 0.6 of the four highest measured constants, those of Nb₂O₅, SrTa₂O₆, LaLuO₃ and a bismuth borate.", "electronic_dielectric_constant": 3.92, "static_dielectric_constant": 18.8, "mean_born_charges_e": {"Al": 2.86, "Hf": 4.76, "La": 4.16, "O": -2.38, "Zr": 4.79}}, "run_times": ["r²SCAN+rVV10 relaxation, perturbation theory with a field and Allen–Feldman sums in our DFT code (98 atoms): 629 s on 16 vCPUs (AMD EPYC)."]}